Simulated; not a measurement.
{"formula": "Ni6Pd5Pt", "space_group": "Immm", "property": "relaxed structure and formation energy", "method": {"name": "r²SCAN", "program": "dft", "known_error": "On magnetic metals in our tests, it missed measured formation enthalpies by 0.08 eV per atom and volumes by 2% on average. Its competing phases and elements may have used any of our builds. Put on one zero, their energies agreed within 0.13 meV per atom in nine of ten, but about one magnetic run in fifty ended in another state."}, "notes": ["A learned potential took the relaxation's first steps, and DFT finished it. No distortion of lower symmetry was looked for, except any that an order of spins or orbitals brings, so the crystal may be unstable against one.", "The values with spin–orbit coupling rest on a further run, with no atom moved and the spins started along c. All the others leave it out.", "The hull is built from a list of measured and predicted phases of these elements, in the same method. Most of those were relaxed by a learned potential and then loosely by DFT, which in a few left the potential's cell as it was.", "In our tests the cohesive energies of 22 transition metals missed by 0.4 eV per atom on average, and a compound carries its elements' errors in proportion.", "The states at the Fermi level are averaged over about 0.1 eV.", "A label such as Ni1 counts that element's sites, in the structure's order.", "The formation energy is relative to ferromagnetic fcc Ni, fcc Pd (ferromagnetic in r²SCAN, unlike the real metal; the moments lower that metal by about 10 meV per Pd atom) and fcc Pt.", "Our list of phases has no other structure of this formula, so none was compared.", "r²SCAN can give a metal moments that are too large, or that the real one lacks, and can choose the wrong order."], "structure": {"cell": {"a": 3.81, "b": 7.136, "c": 11.423}, "sites": [["Ni", "4g", 0, 0.251, 0], ["Ni", "8l", 0, 0.2495, 0.3339], ["Pd", "2b", 0, 0.5, 0.5], ["Pd", "4i", 0, 0, 0.166], ["Pd", "4j", 0.5, 0, 0.3325], ["Pt", "2c", 0.5, 0.5, 0]], "relaxed_in": "r²SCAN", "before_relaxation": {"source": "a calculated one from the Alexandria database", "space_group": "Immm", "cell": {"a": 3.843, "b": 7.228, "c": 11.523}, "sites": [["Ni", "4g", 0, 0.2518, 0], ["Ni", "8l", 0, 0.2491, 0.3342], ["Pd", "2b", 0, 0.5, 0.5], ["Pd", "4i", 0, 0, 0.1661], ["Pd", "4j", 0.5, 0, 0.3324], ["Pt", "2c", 0.5, 0.5, 0]]}}, "values": {"formation_energy_eV_per_atom": 0.005, "energy_above_hull_meV_per_atom": 48, "cohesive_energy_eV_per_atom": 4.5, "band_gap_eV": 0.0, "states_at_fermi_level_per_eV_per_atom": 1.23, "unenhanced_sommerfeld_coefficient_mJ_per_K2_per_mol_of_atoms": 2.89, "density_g_per_cm3": 11.54, "volume_Å3_per_atom": 12.94, "magnetic_order": "ferromagnetic", "kind_of_order_is_decided_in_this_method": true, "net_moment_μB_per_formula_unit": 7.5, "formation_energy_with_spin_orbit_eV_per_atom": 0.007, "band_gap_with_spin_orbit_eV": 0.0, "states_at_fermi_level_with_spin_orbit_per_eV_per_atom": 1.25, "dimensions_of_bonding": 3, "is_polar": false, "nearest_neighbours_Å": {"Ni–Pt": 2.6, "Ni–Pd": 2.61}, "neighbours": {"Ni1": "2 Pt at 2.60 Å, 6 Pd (4 at 2.61 and 2 at 2.62 Å) and 4 Ni at 2.69 Å [cuboctahedron]", "Ni2": "1 Pt at 2.60 Å, 7 Pd (6 at 2.61 and 1 at 2.62 Å) and 4 Ni (2 at 2.69 and 2 at 2.70 Å) [cuboctahedron]", "Pd1": "8 Ni (4 at 2.61 and 4 at 2.62 Å) and 4 Pd at 2.69 Å [cuboctahedron]", "Pd2": "8 Ni (6 at 2.61 and 2 at 2.62 Å) and 4 Pd at 2.69 Å [cuboctahedron]", "Pd3": "8 Ni at 2.61 Å, 2 Pd at 2.69 Å and 2 Pt at 2.70 Å [cuboctahedron]", "Pt": "8 Ni at 2.60 Å and 4 Pd at 2.70 Å [cuboctahedron]"}, "shortest_distances_of_other_pairs_Å": {"Pt–Pt": 3.81}, "lowest_mixture_of_other_formulas": [{"formula": "NiPd3", "space_group": "P4/mmm", "share_of_atoms": 0.556, "formation_energy_eV_per_atom": -0.023, "structure_is_by_analogy": true}, {"formula": "Ni3Pt", "space_group": "Pm-3m", "share_of_atoms": 0.333, "formation_energy_eV_per_atom": -0.09, "structure_is_from": "the Materials Project"}, {"formula": "Ni", "share_of_atoms": 0.111}], "energy_above_that_mixture_meV_per_atom": 48}, "run_times": {"relaxation_and_ground_state": ["The learned potential PET-OMat, first guess at the structure, which DFT may not use (12 atoms): 7 s on 4 vCPUs (AMD EPYC).", "r²SCAN single point, 2 runs (12 atoms): 10 s (300 k-points, light settings) and 19 s (72 k-points, spin-polarised) on 4 vCPUs (AMD EPYC).", "r²SCAN single point, 35 runs (spin-polarised): from 9 s (12 atoms, 300 k-points, light settings) to 69 s (24 atoms, 270 k-points) on 16 vCPUs, summing to 11 min.", "r²SCAN relaxation, 2 runs (spin-polarised): 23 s (12 atoms, 288 k-points, 5 steps) and 66 s (24 atoms, 120 k-points, 6 steps) on 16 vCPUs (AMD EPYC).", "r²SCAN single point with band energies (12 atoms, 540 k-points, bands at 233 k-points, spin-polarised): 40 s on 16 vCPUs (AMD EPYC).", "r²SCAN single point with density of states (12 atoms, 135 k-points, 1,080-point k-mesh for the density of states, spin-polarised): 20 s on 16 vCPUs (AMD EPYC).", "r²SCAN+SOC single point with density of states (12 atoms, 135 k-points, 1,080-point k-mesh for the density of states): 66 s on 16 vCPUs (AMD EPYC).", "Together these used 3.8 vCPU-hours."]}}